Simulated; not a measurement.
{"formula": "EuRe2O8", "space_group": "P-3m1", "property": "Bader charges", "method": {"name": "r²SCAN+rVV10, with Bader's analysis of the density", "program": "our DFT code", "known_error": "In our tests on over 100 crystals, our DFT code's and VASP's mean charges of an element differed by 0.01 e in the median, and by about 0.3 e at most, in perchlorates, where our DFT code's match a calculation with all the electrons."}, "notes": ["Sites are numbered by element in the order of the structure's list, and are given only where an element's atoms differ by 0.05 e or more.", "A Bader charge is not an oxidation state: in a salt it's usually smaller, and in an alloy it also counts how the atoms share the space.", "Our own script averages the atoms' charges, and gives any maximum of the density on a bond between two like atoms of a non-metal or metalloid to those atoms.", "The values leave out spin–orbit coupling.", "The remaining notes are on the crystal's structure and ground state.", "r²SCAN can make the volume of a compound of divalent Eu 5% too small.", "r²SCAN puts europium's filled 4f states too high, so the real gap may be much wider than r²SCAN's.", "r²SCAN+rVV10 can choose the wrong magnetic order, or give one to a crystal that really has none."], "caution": "The crystal's structure or ground state is in some doubt; see the notes after the results.", "values": {"mean_charges_e": {"Eu": 1.88, "Re": 2.92, "O": -0.97}, "charges_of_unlike_sites_e": {"O1": -0.88, "O2": -0.99}, "mean_basin_volumes_Å3": {"Eu": 18.4, "Re": 11.4, "O": 16.7}}, "structure": {"cell": {"a": 6.465, "c": 4.835}, "sites": [["Eu", "1a", 0, 0, 0], ["Re", "2d", "1/3", "2/3", 0.3632], ["O", "2d", "1/3", "2/3", 0.7175], ["O", "6i", 0.1852, 0.8148, 0.2553]], "relaxed_in": "r²SCAN+rVV10", "starting_structure": "a calculated one from the Materials Project"}, "ground_state": {"method": "r²SCAN+rVV10", "program": "our DFT code", "energy_above_hull_meV_per_atom": 2, "magnetic_order": "ferromagnetic", "kind_of_order_is_decided_in_this_method": false}, "notes_on_the_results": {"notes": ["The remaining notes are on the crystal's structure and ground state.", "The crystal's relaxation began in space group P-3 with 11 atoms in the primitive cell, and ended within 0.03 Å of the higher symmetry of space group P-3m1.", "The magnetic order is undecided, since the lowest states are too close to rank with confidence."]}, "run_times": {"this_property": ["Our DFT code, r²SCAN+rVV10 single point with Bader charges (11 atoms, 576 k-points, spin-polarised): 37 s on 16 vCPUs (Intel Xeon)."]}}